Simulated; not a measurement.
{"formula": "Mn3(PO4)2", "space_group": "P2_1/c", "property": "band gap and magnetic moments under pressure", "method": {"name": "r²SCAN+U (U = 1.7 eV on Mn), from cells of slightly less and more volume with the shape and atoms relaxed, at 0 K", "program": "dft", "known_error": "In our tests of r²SCAN on nine mostly stiff crystals without moments, the gap's dE/d ln V was on average 1.0 eV from the measured one and its dE/dP 7 meV per GPa, though a soft crystal's error per GPa can be many times that, and those tests say nothing of a magnet's slopes."}, "notes": ["The remaining notes are on the crystal's structure and ground state.", "In our tests on oxides of divalent Mn or Ni, the gap in r²SCAN with a U was mostly too narrow, by up to 1.8 eV.", "r²SCAN+U can choose the wrong magnetic order, or give one to a crystal that really has none."], "caution": "The crystal's structure or ground state is in some doubt; see the notes after the results.", "structure": {"cell": {"a": 5.254, "b": 6.685, "c": 9.979, "beta": 116.33}, "sites": [["Mn", "2a", 0, 0, 0], ["Mn", "4e", 0.2848, 0.1574, 0.3732], ["P", "4e", 0.3438, 0.6665, 0.3067], ["O", "4e", 0.1319, 0.7089, 0.1434], ["O", "4e", 0.2371, 0.0151, 0.8626], ["O", "4e", 0.3573, 0.1281, 0.1829], ["O", "4e", 0.3679, 0.6562, 0.9108]], "relaxed_in": "r²SCAN+U (U = 1.7 eV on Mn)", "starting_structure": "a measured one from the Crystallography Open Database"}, "values": {"gap_slope_with_pressure_meV_per_GPa": 12.0, "gap_slope_with_log_volume_eV": -1.06, "least_direct_gap_slope_with_log_volume_eV": -1.02, "log_moment_slope_with_log_volume": 0.05, "hydrostatic_bulk_modulus_GPa": 88.9}, "ground_state": {"method": "r²SCAN+U", "program": "dft", "energy_above_hull_meV_per_atom": 0, "band_gap_eV": 3.54, "magnetic_order": "ferrimagnetic", "kind_of_order_is_decided_in_this_method": false}, "notes_on_the_results": {"notes": ["With 2% less and more volume (steps of 0.02 in ln V), and the shape and atoms relaxed, in the same magnetic order, the pressure changes by +1.86 and −1.70 GPa, which is a bulk modulus of 88.9 GPa. Each 1% of volume changes a by 0.22%, b by 0.33% and c by 0.46%, and the angles too.", "The r²SCAN+U gap changes by +22 meV when squeezed and by −20 meV when stretched, so dE/d ln V is −1.06 eV and dE/dP is 12.0 meV per GPa.", "The least direct gap changes by +21 meV when squeezed and by −20 meV when stretched, so its dE/d ln V is −1.02 eV and its dE/dP is 11.5 meV per GPa.", "The integral of the spin density's size, which is 1.13 μB per atom, changes by −0.11% when squeezed and by +0.11% when stretched, so d ln m/d ln V is 0.05. The net moment doesn't change.", "The remaining notes are on the crystal's structure and ground state.", "The magnetic order is undecided, since the lowest states are too close to rank with confidence.", "The gap depends on the order: in r²SCAN+U and on the same k-points, another state, with opposed spins and no net moment, has a gap that is 0.24 eV wider."]}, "run_times": {"this_property": ["r²SCAN+U relaxation in a fixed cell, 9 runs (26 atoms, 126 k-points, spin-polarised): from 33 s (2 steps) to 68 s (5 steps) on 16 vCPUs (AMD EPYC), summing to 7.4 min.", "r²SCAN+U single point with band energies, 3 runs (26 atoms, 126 k-points, bands at 57 k-points, spin-polarised): 31 to 42 s each on 16 vCPUs (AMD EPYC), summing to 1.8 min.", "Together these used 2.4 vCPU-hours."]}}